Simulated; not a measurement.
{"formula": "Sr3Br5Cl", "space_group": "P2/m", "property": "band gap", "method": {"name": "HSE06, without phonons or spin–orbit coupling, but for the values that name the coupling", "program": "dft"}, "caution": "The crystal's structure or ground state is in some doubt; see the notes after the results.", "structure": {"cell": {"a": 6.809, "b": 4.602, "c": 20.986, "beta": 91.42}, "sites": [["Sr", "1a", 0, 0, 0], ["Sr", "1h", 0.5, 0.5, 0.5], ["Sr", "2m", 0.018, 0, 0.6661], ["Sr", "2n", 0.4852, 0.5, 0.8286], ["Br", "2m", 0.2516, 0, 0.8834], ["Br", "2m", 0.3025, 0, 0.235], ["Br", "2m", 0.3838, 0, 0.586], ["Br", "2n", 0.1273, 0.5, 0.4178], ["Br", "2n", 0.2436, 0.5, 0.0544], ["Cl", "2n", 0.1867, 0.5, 0.7303]], "relaxed_in": "r²SCAN+rVV10", "starting_structure": "a calculated one from the Alexandria database"}, "values": {"band_gap_eV": 5.64, "gap_type": "direct", "valence_top_at": "Γ", "conduction_bottom_at": "Γ", "least_direct_gap_eV": 5.64, "band_gap_with_spin_orbit_eV": 5.58}, "ground_state": {"method": "r²SCAN+rVV10", "program": "dft", "energy_above_hull_meV_per_atom": 72, "band_gap_eV": 5.01, "magnetic_order": "none"}, "notes_on_the_results": {"notes": ["The gap with spin–orbit coupling is HSE06's, less the 0.06 eV that the coupling takes from the gap in r²SCAN on this structure.", "The remaining notes are on the crystal's structure and ground state.", "The crystal's relaxation moved far from the starting structure."], "on_the_method": {"known_error": "In our tests on ten ionic halides to which it gave 4 to 6 eV, HSE06 was 1.1 to 2.6 eV narrower than the measured band gap."}}, "run_times": {"this_property": ["HSE06 single point with band energies (18 atoms, 12 k-points, bands at 6 k-points): 21 s on 32 vCPUs (Intel Xeon).", "r²SCAN single point (18 atoms, 18 k-points): 19 s on 4 vCPUs (Intel Xeon).", "r²SCAN single point (18 atoms, 60 k-points): 11 s on 16 vCPUs (Intel Xeon).", "r²SCAN single point with band energies (18 atoms, 18 k-points, bands at 48 k-points): 17 s on 16 vCPUs (Intel Xeon).", "r²SCAN single point with band energies (18 atoms, 18 k-points, bands at 11 k-points): 30 s on 4 vCPUs (Intel Xeon).", "r²SCAN+SOC single point with band energies (18 atoms, 18 k-points, with a search for the band edges over many further k-points): 46 s on 16 vCPUs (Intel Xeon).", "Together these used 34 vCPU-minutes.", "Of these, the runs added for a study of the band edges with spin–orbit coupling (methods run: r²SCAN, r²SCAN+SOC) used 23 vCPU-minutes.", "A calculation may also rest on runs that weren't added for it."]}}